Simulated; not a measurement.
{"molecule": "PtBr2(CO)", "what": "The cross section and rate for the ionisation of dibromo(carbonyl)platinum by electrons, with its polarisability, in the gas", "formula": "CBr2OPt", "ligands": {"CO": "carbonyl"}, "about": "Each species is calculated as one molecule in vacuum, in its lowest form found. Molecules are chosen to fill series, and some have never been made.", "series": ["The ions of MBr2(CO), in the gas", "The ions of PtBrₙ(CO), in the gas", "The ions of PtBr2(CO)ₙ, in the gas"], "method": {"structure": "The lowest form found of the neutral, a singlet, from starts that the learned potential OrbMol-v2 proposed. It was relaxed in ωB97X-D3(BJ), in PySCF.", "cross_section": "The binary-encounter-Bethe (BEB) model of Kim and Rudd (Phys. Rev. A 50, 3954), a formula with no fitted constant, on the binding and kinetic energies of Hartree–Fock orbitals from PySCF 2.15.1. Those are in def2-TZVP. The level with the largest share (92%) of the orbital that ωB97X-D3(BJ)'s ion lacks is moved to ωB97M-V's vertical ionisation energy, as is any that lies above that, and the others keep Hartree–Fock's energies, which are often too deep. The rates depend strongly on those levels, so they're rougher than the peak. It's the total over all the ions that a collision gives, but leaves out excitation followed by autoionisation. Orbitals of like energies are listed together. Atoms beyond Ne have that basis uncontracted, and SBKJC core potentials, after Huo and Kim (Chem. Phys. Lett. 319, 576). Ionisation from those cores is left out.", "on_G₀W₀'s_levels": "The same sum, on ωB97X-D3(BJ)'s orbitals in that basis, with their binding energies from PySCF's G₀W₀ (density-fitted, by analytic continuation), and with no level moved. Each estimates a band of the photoelectron spectrum, without spin–orbit coupling, though beyond about 20 eV a real band often breaks up into satellites. Levels that DFT puts deeper than 40 eV only keep DFT's energies, and are marked so. A level's make-up is Löwdin's, in the free atoms' orbitals.", "dipole_and_polarisability": "ωB97M-V without its VV10 term, in PySCF, with all electrons in x2c-TZVPPall and diffuse functions. The polarisability is the electronic part alone, from the dipole in small static fields."}, "checks_against_measurements": ["On 1 measured peak cross section of a transition metal's compound, BEB on Hartree–Fock's levels is off by 0.30 Å² (2.0%), but that is too few to judge. BEB on G₀W₀'s levels is off by 9.7%.", "The rates, and the cross sections away from the peak, aren't checked.", "On 23 measured first photoelectron bands of transition metals' compounds (mostly closed shells), G₀W₀ is off by a mean of 0.25 eV (2.6%) and at most 0.7 eV, which passes the limit of 5% that was set beforehand. Their deeper levels aren't checked.", "On 16 measured polarisabilities (of hydrides, halides, three metallocenes and OsO4), ωB97M-V is off by a mean of 0.31 Å³ (3.6%), which passes the limit of 6% that was set beforehand, as do its trends. It had no case like this one, so this counts as unchecked."], "vertical_ionisation_energy_eV": {"ωB97M-V": 9.62, "PBE0-D3(BJ)": 9.32, "r²SCAN-D4": 9.12, "B2GP-PLYP-D3(BJ)": 9.34, "CCSD(T)": 9.48}, "Hartree–Fock_orbitals_[binding_eV,kinetic_eV,electrons]": [[10.4, 29.5, 2, "moved to the ionisation energy"], [10.6, 25.8, 2], [11.6, 17.8, 4], [11.8, 21.3, 2], [12.9, 49.7, 2], [14.6, 63.4, 2], [15.2, 54.1, 2], [15.4, 34.6, 2], [16.1, 57.7, 2], [19.6, 51.8, 4], [21.2, 60.0, 2], [24.2, 64.4, 2], [27.8, 14.0, 4], [43.0, 78.2, 2], [73.8, 63.8, 6], [123.8, 49.0, 2], [312.3, 436.1, 2], [564.0, 794.5, 2]], "BEB_cross_section_Å²": {"10 eV": 0.0571, "12 eV": 0.648, "15 eV": 2.64, "20 eV": 5.99, "30 eV": 10.6, "50 eV": 14.2, "70 eV": 14.9, "100 eV": 14.5, "200 eV": 11.5, "500 eV": 6.82, "1000 eV": 4.15}, "its_peak": {"eV": 72, "Å²": 14.9}, "BEB_rate_coefficient_for_Maxwellian_electrons_m³_per_s": {"kT = 2 eV": {"value": 4.1e-16, "with_the_methods'_highest_and_lowest_ionisation_energies": [4.1e-16, 4.7e-16]}, "kT = 3 eV": {"value": 3.4e-15, "with_the_methods'_highest_and_lowest_ionisation_energies": [3.4e-15, 3.7e-15]}, "kT = 5 eV": {"value": 2.2e-14, "with_the_methods'_highest_and_lowest_ionisation_energies": [2.2e-14, 2.3e-14]}, "kT = 10 eV": {"value": 1.1e-13, "with_the_methods'_highest_and_lowest_ionisation_energies": [1.1e-13, 1.1e-13]}}, "on_G₀W₀'s_levels": {"G₀W₀_levels_[binding_eV,kinetic_eV,electrons,make-up]": [[9.5, 34.5, 2, "76% Br 4p, 24% Pt 5d"], [9.9, 28.3, 2, "87% Br 4p"], [10.9, 17.9, 2, "98% Br 4p"], [11.0, 22.6, 2, "82% Br 4p"], [11.2, 49.1, 2, "67% Pt 5d"], [11.3, 22.1, 2, "93% Br 4p"], [12.5, 63.0, 2, "84% Pt 5d"], [12.8, 47.9, 2, "76% Pt 5d, 24% Br 4p"], [13.8, 54.5, 2, "68% Pt 5d"], [14.2, 32.3, 2, "52% Br 4p, 35% Pt 5d"], [17.8, 51.9, 4, "55% O 2p, 32% C 2p"], [18.6, 65.6, 2, "51% O 2p"], [21.1, 60.7, 2, "32% C 2s, 21% O 2p"], [23.9, 14.2, 4, "92% Br 4s"], [37.0, 79.4, 2, "56% O 2s"], [65.4, 64.5, 4, "100% Pt 5p", "DFT's"], [66.5, 64.1, 2, "98% Pt 5p", "DFT's"], [111.6, 50.2, 2, "97% Pt 5s", "DFT's"], [285.4, 435.4, 2, "99% C 1s", "DFT's"], [527.0, 793.7, 2, "100% O 1s", "DFT's"]], "BEB_cross_section_Å²": {"10 eV": 0.0895, "12 eV": 1.11, "15 eV": 3.68, "20 eV": 7.6, "30 eV": 12.8, "50 eV": 16.7, "70 eV": 17.4, "100 eV": 16.7, "200 eV": 13.2, "500 eV": 7.72, "1000 eV": 4.68}, "its_peak": {"eV": 70, "Å²": 17.4}, "BEB_rate_coefficient_for_Maxwellian_electrons_m³_per_s": {"kT = 2 eV": 5.9e-16, "kT = 3 eV": 4.6e-15, "kT = 5 eV": 2.8e-14, "kT = 10 eV": 1.3e-13}, "agreement": "Its first level, at 9.48 eV, is 3% below ωB97M-V's vertical ionisation energy without its spin–orbit shift. Its peak is 16% above that on Hartree–Fock's levels, and its rate at kT = 3 eV is 36% above theirs."}, "in_ωB97M-V": {"dipole_moment_D": 0.81, "mean_polarisability_Å³": 14.9}, "atoms_in_ωB97X-D3(BJ)_Å": "Pt 0.000 0.000 0.000; Br -0.351 1.102 -2.077; Br 0.895 -0.912 2.005; C -1.674 -0.589 0.220; O -2.732 -0.962 0.359", "run_times": ["ωB97X-D3(BJ) relaxations of a neutral species, with its vibrations, and its single points in four functionals and with spin–orbit coupling, and its ions at that structure, its Hartree–Fock orbitals and its dipole in small fields, in PySCF (5 atoms): 1,354 s on 8 vCPUs (Intel Xeon).", "a repeat of a neutral's Hartree–Fock orbitals, in PySCF (5 atoms): 13 s on 16 vCPUs (AMD EPYC).", "ωB97X-D3(BJ) single points of a neutral and its cation, with the neutral's Hartree–Fock orbitals and G0W0 levels, in PySCF (5 atoms): 133 s on 4 vCPUs (AMD EPYC)."]}